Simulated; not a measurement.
{"formula": "CaCu4P3", "space_group": "P4/mmm", "property": "orbital make-up of the electronic states", "method": {"name": "r²SCAN, with Löwdin's projections of the states", "program": "our DFT code", "known_error": "In our tests on 61 crystals, our DFT code and VASP agreed within 0.05 eV on a centre and 1 point on a share nine times in ten, but another choice of orbitals often changes a share by 10 to 60% of itself, and typically moves a centre by 0.1 eV, or by 0.3 for an early metal's d and 0.7 for a metal's p."}, "notes": ["Our DFT code projects the states on free atoms' orbitals, made orthogonal by Löwdin's method, and our own script averages over energy, so counts and shares are approximate.", "A shell's centre is the mean energy of the middle 80% of its filled states, over all its element's atoms, and its marks are the means around their 10% and 90% points. Its count includes its share of the bonds, so a formally empty shell has one too.", "Energies are from the Fermi level, and states are counted down to −12 eV, or −17 for P 3p. A shell may have gaps between its marks, so its centre is a mean and needn't be a level. Weight in a distant band can pull a mark far out, and the centre too.", "Densities of states are of both spins, and are converged to about 5%, except beside narrow peaks and in dips. Those at the Fermi level are averaged over about 0.1 eV, so beside a steep edge they take in its tail.", "The rest of the states lies in shells that aren't named, such as most elements' outer s, or in no orbital, as between the atoms. Most metals' empty p shells aren't projected on, so their neighbours' counts and shares take in part of that weight.", "The empty d shell of Ca is projected on for the shares, and not for the counts.", "The d shell of Ca is wide enough to take in part of the neighbours' states, so its weight at the Fermi level can be too high."], "structure": {"cell": {"a": 3.976, "c": 7.422}, "sites": [["Ca", "1a", 0, 0, 0], ["Cu", "4i", 0, 0.5, 0.3221], ["P", "1b", 0, 0, 0.5], ["P", "2h", 0.5, 0.5, 0.1511]], "relaxed_in": "r²SCAN", "starting_structure": "a calculated one from the Alexandria database"}, "values": {"filled_shells": {"Cu 3d": {"electrons_per_atom": 9.7, "centre_eV": -3.57, "lower_mark_eV": -5.1, "upper_mark_eV": -2.2}, "P 3p": {"electrons_per_atom": 4.3, "centre_eV": -4.62, "lower_mark_eV": -7.3, "upper_mark_eV": -1.1}}, "states_at_the_fermi_level_per_eV_per_atom": 0.27, "mean_states_per_eV_per_atom_in_ranges_from_the_fermi_level": {"−1.5 to 0 eV": 0.34, "−0.3 to 0 eV": 0.26, "0 to 0.3 eV": 0.25, "0 to 1.5 eV": 0.17}, "shares_at_the_fermi_level_percent": {"P 3p": 55, "Cu 3d": 29, "Ca 3d": 5, "the rest": 11}, "states_at_the_fermi_level_per_eV_per_atom_of_its_element": {"Ca 3d": 0.11, "Cu 3d": 0.16, "P 3p": 0.4}}, "ground_state": {"method": "r²SCAN", "program": "our DFT code", "energy_above_hull_meV_per_atom": 0, "magnetic_order": "none"}, "notes_on_the_results": {"notes": ["Within 1.5 eV of the Fermi level the density of states, per eV and atom and averaged over about 0.1 eV, is highest (0.51) at the lower end of that range. Within 1.5 eV of the Fermi level it is lowest (0.092) at +0.90 eV."]}, "run_times": {"this_property": ["Our DFT code, r²SCAN single point with density of states, 2 runs (8 atoms, 405 k-points, 2,601-point k-mesh for the density of states): 10 to 12 s each on 16 vCPUs (AMD EPYC).", "Of these, the runs added for the analysis of the shells (methods run: r²SCAN) used 2.7 vCPU-minutes.", "Of these, the runs added for the analysis of the Fermi level (methods run: r²SCAN) used 3.2 vCPU-minutes.", "A calculation may also rest on runs that weren't added for it."]}}